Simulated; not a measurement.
{"formula": "WCoP2", "space_group": "P6_3/mmc", "property": "Raman spectrum", "method": {"name": "harmonic modes at Γ, from force constants by perturbation theory in r²SCAN", "program": "The DFT code, with our own scripts for the modes and their symmetries", "known_error": "In our tests on 8 metals, half of 23 measured Raman lines were met within 2.1%, but three were 13 to 15% off."}, "notes": ["Only a few kinds of bond are examined in naming a mode's motion, so it may also stretch others.", "The lines' areas aren't calculated.", "The k-points can move a metal's low modes far: in our tests a denser mesh raised one by half in one metal, and made a large imaginary one real in another.", "The values leave out spin–orbit coupling."], "caution": "Some of these results are doubtful; see the notes after them.", "structure": {"cell": {"a": 3.29, "c": 11.154}, "sites": [["W", "2b", 0, 0, 0.25], ["Co", "2a", 0, 0, 0], ["P", "4f", "1/3", "2/3", 0.1086]], "relaxed_in": "r²SCAN", "starting_structure": "a calculated one from the Open Quantum Materials Database"}, "values": {"lines_allowed_by_symmetry": 4, "strongest_line_cm-1": null, "strongest_line_percent_of_area": null, "strongest_line_efficiency_1e-9_per_cm_per_sr": null, "total_efficiency_1e-9_per_cm_per_sr": null, "lines": [{"frequency_cm-1": 104, "symmetry": "E2g", "kinetic_energy_and_motion": "W 90%"}, {"frequency_cm-1": 330, "symmetry": "E1g", "kinetic_energy_and_motion": "P 100%; stretches Co–P"}, {"frequency_cm-1": 383, "symmetry": "E2g", "kinetic_energy_and_motion": "P 90%"}, {"frequency_cm-1": 406, "symmetry": "A1g", "kinetic_energy_and_motion": "P 100%"}], "optical_modes_by_where_symmetry_allows_them": {"Raman": "A1g + E1g + 2E2g", "infrared": "2A2u + 2E1u", "neither Raman nor infrared": "2B1g + 2B2u + 2E2u"}}, "ground_state": {"method": "r²SCAN", "program": "dft", "energy_above_hull_meV_per_atom": 0, "magnetic_order": "none"}, "notes_on_the_results": {"notes": ["In r²SCAN the crystal has no gap, so any laser would be in resonance.", "A separate calculation of its harmonic spectrum, by frozen waves, found no imaginary mode at its own wavevectors."]}, "run_times": {"this_property": ["r²SCAN DFPT Γ-point phonons with their ground state (8 atoms, 1,125 k-points): 3.5 min on 16 vCPUs (AMD EPYC)."]}}